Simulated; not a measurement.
{"formula": "Ca2Bi2O5", "space_group": "P-1", "property": "surface energy and band edges", "of": {"face": "(1 0 0)", "termination": "Bi, with O at 0.34 Å beneath it as cut"}, "method": {"name": "r²SCAN on a slab, with HSE06 for the band edges that are marked so", "program": "dft", "known_error": "In our tests on ten faces, ionisation energies were on average 0.4 eV off in HSE06 and 0.8 in r²SCAN, and up to 1.1 and 1.7 too low (MgO), and seven faces' affinities 0.3 and 0.4 eV off on average, and up to 0.9 and 1.2; the surface energy is untested."}, "notes": ["The cut breaks 7.8 Ca–O (2.34 to 2.72 Å) and 2.0 Bi–O (2.33 Å) bonds per nm², for the two new faces together.", "The slab is bare and stoichiometric. A learned potential (PET-OMat) chose its cut and starting positions, from which r²SCAN relaxed it, with its middle held. A reconstruction may have been missed."], "caution": "The crystal's structure or ground state is in some doubt; see the notes after the results.", "structure": {"cell": {"a": 10.112, "b": 10.165, "c": 10.524, "alpha": 107.45, "beta": 116.87, "gamma": 93.32}, "sites": [["Ca", "2i", 0.0232, 0.4407, 0.3368], ["Ca", "2i", 0.071, 0.6709, 0.161], ["Ca", "2i", 0.1552, 0.9101, 0.9771], ["Ca", "2i", 0.2992, 0.2841, 0.1855], ["Ca", "2i", 0.3947, 0.653, 0.4848], ["Ca", "2i", 0.3993, 0.8426, 0.8538], ["Bi", "2i", 0.0727, 0.8116, 0.5341], ["Bi", "2i", 0.189, 0.0734, 0.3326], ["Bi", "2i", 0.2507, 0.1655, 0.8215], ["Bi", "2i", 0.2926, 0.5572, 0.0138], ["Bi", "2i", 0.3484, 0.4248, 0.6478], ["Bi", "2i", 0.4793, 0.9305, 0.3051], ["O", "2i", 0.0248, 0.0636, 0.7223], ["O", "2i", 0.0722, 0.5858, 0.9231], ["O", "2i", 0.1029, 0.1203, 0.1382], ["O", "2i", 0.12, 0.4239, 0.5786], ["O", "2i", 0.1362, 0.769, 0.7366], ["O", "2i", 0.152, 0.6708, 0.4081], ["O", "2i", 0.1949, 0.3403, 0.9668], ["O", "2i", 0.2228, 0.8829, 0.22], ["O", "2i", 0.3015, 0.959, 0.6773], ["O", "2i", 0.3254, 0.4049, 0.4339], ["O", "2i", 0.3315, 0.0897, 0.9968], ["O", "2i", 0.3251, 0.606, 0.232], ["O", "2i", 0.3991, 0.8324, 0.0724], ["O", "2i", 0.4286, 0.1331, 0.3409], ["O", "2i", 0.441, 0.638, 0.7257]], "relaxed_in": "r²SCAN", "starting_structure": "a calculated one from the Materials Project", "slab": {"atoms": 162, "thickness_A": 26.4, "surface_cell": {"a": 10.16, "b": 10.52, "gamma": 107.4}}}, "values": {"surface_energy_J_per_m2": 0.44, "ionisation_energy_eV": 4.56, "electron_affinity_eV": 1.46, "ionisation_energy_hse06_eV": 5.0, "electron_affinity_hse06_eV": 1.25, "gap_at_face_eV": 3.09, "tensile_surface_stress_averaged_over_directions_N_per_m": 0.5, "outer_atoms_move_out_from_slab_middle_A": {"Bi": -0.22}}, "ground_state": {"method": "r²SCAN", "program": "dft", "energy_above_hull_meV_per_atom": 7, "magnetic_order": "none"}, "notes_on_the_results": {"notes": ["The values leave out spin–orbit coupling, which takes the crystal's gap from 3.09 to 3.02 eV, and can move both band edges.", "The remaining notes are on the crystal's structure and ground state.", "Learned potentials relaxed some other structures of this formula and put them higher, and DFT didn't calculate them, so one may still be lower.", "Without spin–orbit coupling, a wide gap in r²SCAN of an oxide of Bi is typically within about 10% of the measured edge of absorption."]}, "run_times": {"this_property": ["The learned potential PET-OMat, first guess at the structure, which DFT may not use (54 atoms): 16 s on 4 vCPUs (AMD EPYC).", "The learned potential PET-OMat, screening and relaxations of candidate slabs, 4 runs: from 2.5 min (at most 128 atoms, 1 face) to 13 min (at most 128 atoms, 11 faces) on 16 vCPUs (AMD EPYC), summing to 26 min.", "r²SCAN single point, 16 runs: from 13 s (54 atoms, 12 k-points) to 16 min (162 atoms, 36 k-points, cell with vacuum) on 16 vCPUs (AMD EPYC), summing to 39 min.", "r²SCAN relaxation in a fixed cell, 6 runs (4 k-points, cell with vacuum): from 90 s (108 atoms, 6 steps) to 5.2 min (162 atoms, 10 steps) on 16 vCPUs (AMD EPYC), summing to 17 min.", "r²SCAN single point with band energies, 5 runs: from 19 s (54 atoms, 8 k-points, bands at 1 k-point) to 7.1 min (162 atoms, 4 k-points, bands at 14 k-points, cell with vacuum) on 16 vCPUs (AMD EPYC), summing to 16 min.", "HSE06 single point with band energies (54 atoms, 8 k-points, bands at 2 k-points): 52 s on 32 vCPUs (AMD EPYC).", "HSE06 single point, 2 runs (108 atoms, 4 k-points, cell with vacuum): 2.1 to 2.7 h each on 32 vCPUs (Intel Xeon).", "Together these used 182 vCPU-hours.", "These runs were for 6 cuts of its faces together."]}}